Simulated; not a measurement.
{"formula": "Li3Sr2YbBiSb2", "space_group": "Amm2", "property": "band gap", "method": {"name": "HSE06, without phonons or spin–orbit coupling, but for the values that name the coupling", "program": "dft", "known_error": "In our tests on two compounds of divalent ytterbium, HSE06's gap without spin–orbit coupling was 0.3 and 0.85 eV narrower than the measured one."}, "notes": ["The change that spin–orbit coupling makes to the gap is from HSE06 made self-consistent with it.", "HSE06 puts ytterbium's filled 4f levels too high, so a gap that starts from them is too narrow, and far too narrow with the coupling.", "The remaining notes are on the crystal's structure and ground state.", "r²SCAN binds trivalent Yb too weakly, by about 0.6 eV for each Yb atom beyond its usual error, and divalent YbCl₂ by 0.4, in our tests against measurement.", "r²SCAN puts ytterbium's filled 4f states too high, so the real gap may be much wider than r²SCAN's."], "caution": "Some of these results are doubtful; see the notes after them.", "structure": {"cell": {"a": 4.684, "b": 13.276, "c": 7.831}, "sites": [["Li", "2a", 0, 0, 0], ["Li", "4d", 0, 0.1177, 0.3652], ["Sr", "4e", 0.5, 0.2155, 0.024], ["Yb", "2b", 0.5, 0, 0.6635], ["Bi", "2b", 0.5, 0, 0.2535], ["Sb", "4d", 0, 0.1591, 0.7387]], "relaxed_in": "r²SCAN+rVV10", "starting_structure": "a calculated one from the Open Quantum Materials Database"}, "values": {"band_gap_eV": 1.16, "gap_type": "direct", "valence_top_at": "Γ", "conduction_bottom_at": "Γ", "least_direct_gap_eV": 1.16, "band_gap_with_spin_orbit_eV": 0.82, "least_direct_gap_with_spin_orbit_eV": 0.82}, "ground_state": {"method": "r²SCAN+rVV10", "program": "dft", "energy_above_hull_meV_per_atom": 27, "band_gap_eV": 0.06, "band_gap_with_spin_orbit_eV": 0.0, "magnetic_order": "none"}, "notes_on_the_results": {"notes": ["In so narrow a gap the coupling may have inverted the bands, which this calculation doesn't check.", "The remaining notes are on the crystal's structure and ground state.", "Spin–orbit coupling takes the ground state's density of states at the Fermi level from 0.00 to 0.29 per eV per atom."]}, "run_times": {"this_property": ["HSE06 single point with band energies, 2 runs (9 atoms): 90 s (45 k-points, bands at 6 k-points) and 1.9 min (60 k-points, bands at 4 k-points) on 16 vCPUs (Intel Xeon).", "HSE06+SOC single point with band energies, 2 runs (9 atoms, 45 k-points): 7.1 min (bands at 5 k-points) and 7.3 min (bands at 2 k-points) on 16 vCPUs (Intel Xeon).", "Together these used 4.7 vCPU-hours."]}}